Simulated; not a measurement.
{"formula": "CoPdSb6", "space_group": "C2/m", "property": "relaxed structure and formation energy", "method": {"name": "r²SCAN+rVV10", "program": "dft", "known_error": "On compounds with a large volume per atom in our tests, it missed measured formation enthalpies by 0.06 eV per atom and volumes by 1.7% on average. Its competing phases and elements may have used any of our builds. Put on one zero, their energies agreed within 0.13 meV per atom in nine of ten, but about one magnetic run in fifty ended in another state."}, "notes": ["A learned potential took the relaxation's first steps, and DFT finished it. No distortion of lower symmetry was looked for, except any that an order of spins or orbitals brings, so the crystal may be unstable against one.", "The values with spin–orbit coupling rest on a further run, with no atom moved and the spins started along c. All the others leave it out.", "The hull is built from a list of measured and predicted phases of these elements, in the same method. Most of those were relaxed by a learned potential and then loosely by DFT, which in a few left the potential's cell as it was.", "In our tests the cohesive energies of 22 transition metals missed by 0.4 eV per atom on average, and a compound carries its elements' errors in proportion.", "The states at the Fermi level are averaged over about 0.1 eV.", "A label such as Sb1 counts that element's sites, in the structure's order.", "Our list of phases has no other structure of this formula, so none was compared.", "r²SCAN puts the magnetic metals Cr, Fe and Co too low in energy beside many of their compounds, so one that has been made can seem unstable, most of all where that element is among its competing phases. In our tests, the formation energies of CoSb, Co₂P, Zr₂Co, HfCo₂, FeGe, FeSi and Cr₃Si lay about 0.1 to 0.2 eV per atom above measured ones, but those of Pt's alloys with Cr or Fe (CrPt₃, FePt, FePt₃ and Fe₃Pt) lay about as far below."], "caution": "Some of these results are doubtful; see the notes after them.", "values": {"formation_energy_eV_per_atom": -0.178, "energy_above_hull_meV_per_atom": 31, "cohesive_energy_eV_per_atom": 3.45, "band_gap_eV": 0.0, "states_at_fermi_level_per_eV_per_atom": 0.41, "unenhanced_sommerfeld_coefficient_mJ_per_K2_per_mol_of_atoms": 0.97, "density_g_per_cm3": 7.54, "volume_Å3_per_atom": 24.66, "magnetic_order": "ferromagnetic", "kind_of_order_is_decided_in_this_method": false, "net_moment_μB_per_formula_unit": 0.34, "formation_energy_with_spin_orbit_eV_per_atom": -0.174, "band_gap_with_spin_orbit_eV": 0.0, "states_at_fermi_level_with_spin_orbit_per_eV_per_atom": 0.41, "dimensions_of_bonding": 3, "is_polar": false, "nearest_neighbours_Å": {"Co–Sb": 2.52, "Pd–Sb": 2.64}, "neighbours": {"Co": "6 Sb (2 at 2.52, 2 at 2.53 and 2 at 2.56 Å) [octahedron, angles 84 to 96°]", "Pd": "6 Sb (2 at 2.64 and 4 at 2.68 Å) [octahedron, angles 82 to 98°]", "Sb1": "2 Pd at 2.64 Å and 2 Sb at 2.88 and 2.97 Å", "Sb2": "2 Co at 2.56 Å (128° apart) and 2 Sb at 2.88 and 2.97 Å", "Sb3": "1 Co at 2.52 Å, 1 Pd at 2.68 Å and 2 Sb at 2.88 and 2.98 Å", "Sb4": "1 Co at 2.53 Å, 1 Pd at 2.68 Å and 2 Sb at 2.89 and 2.97 Å"}, "lowest_mixture_of_other_formulas": [{"formula": "CoSb3", "space_group": "Im-3", "share_of_atoms": 0.5, "formation_energy_eV_per_atom": -0.152, "structure_is_from": "the Materials Project"}, {"formula": "PdSb2", "space_group": "Pa-3", "share_of_atoms": 0.375, "formation_energy_eV_per_atom": -0.353, "structure_is_from": "the Materials Project"}, {"formula": "Sb", "share_of_atoms": 0.125}], "energy_above_that_mixture_meV_per_atom": 31}, "structure": {"cell": {"a": 13.007, "b": 9.226, "c": 9.25, "beta": 134.69}, "sites": [["Co", "4e", 0.25, 0.25, 0], ["Pd", "4f", 0.25, 0.25, 0.5], ["Sb", "4i", 0.1512, 0, 0.3039], ["Sb", "4i", 0.1702, 0, 0.0114], ["Sb", "8j", 0.0089, 0.3437, 0.8481], ["Sb", "8j", 0.1559, 0.1611, 0.666]], "relaxed_in": "r²SCAN+rVV10", "before_relaxation": {"source": "a calculated one from the Alexandria database", "space_group": "C2/m", "cell": {"a": 13.132, "b": 9.31, "c": 9.345, "beta": 134.6}, "sites": [["Co", "4e", 0.25, 0.25, 0], ["Pd", "4f", 0.25, 0.25, 0.5], ["Sb", "4i", 0.1501, 0, 0.3035], ["Sb", "4i", 0.171, 0, 0.0111], ["Sb", "8j", 0.0092, 0.3424, 0.8486], ["Sb", "8j", 0.1568, 0.1613, 0.6673]]}}, "notes_on_the_results": {"notes": ["The formation energy is relative to ferromagnetic fcc Co (lower in r²SCAN+rVV10 than its usual form), fcc Pd (ferromagnetic in r²SCAN+rVV10, unlike the real metal; the moments lower that metal by about 10 meV per Pd atom) and rhombohedral Sb.", "The relaxed crystal is itself among the listed phases, one from Alexandria.", "The magnetic order is undecided, since the lowest states are too close to rank with confidence. DFT often gives a metal weak moments that the real one lacks, so this one's may not be real."]}, "run_times": {"relaxation_and_ground_state": ["The learned potential PET-OMat, first guess at the structure, which DFT may not use (16 atoms): 18 s on 4 vCPUs (AMD EPYC).", "r²SCAN+rVV10 single point, 17 runs: from 6 s (16 atoms, 105 k-points, light settings) to 9.3 min (32 atoms, 48 k-points, spin-polarised, light settings) on 16 vCPUs, summing to 23 min.", "r²SCAN+rVV10 relaxation, 2 runs (16 atoms): 26 s (252 k-points, 5 steps) and 37 s (105 k-points, spin-polarised, 6 steps) on 16 vCPUs (AMD EPYC).", "r²SCAN+rVV10 single point, 2 runs (spin-polarised, light settings): 67 s (32 atoms, 50 k-points) and 2.8 min (16 atoms, 105 k-points) on 16 vCPUs.", "r²SCAN+rVV10 single point with band energies (16 atoms, 252 k-points, bands at 171 k-points, spin-polarised): 1.9 min on 16 vCPUs (Intel Xeon).", "r²SCAN+rVV10 single point with density of states (16 atoms, 60 k-points, 480-point k-mesh for the density of states, spin-polarised): 68 s on 16 vCPUs (Intel Xeon).", "r²SCAN+rVV10+SOC single point with density of states (16 atoms, 60 k-points, 480-point k-mesh for the density of states): 4.6 min on 16 vCPUs (Intel Xeon).", "Together these used 9.4 vCPU-hours."]}}